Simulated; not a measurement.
{"series": "Cl between two crystals of Ir(111)", "what_changes": "its amount", "about": "These values are gathered from the members' own records, and the series may have further members that aren't given here. A pair of members is compared in the methods that have both. The methods disagree on it if two put it in opposite orders, each by more than any stated margin, and it's otherwise too close to tell if one is within that margin. Signs are counted likewise. A percentage is null where the mean size is within the margin. Agreement between methods doesn't show that they're right.", "quantities": [{"quantity": "the specific resistance at 300 K, in fΩ m²", "methods_and_checks": ["Landauer transmission at zero bias between perfect leads, by plane-wave DFT, with every method on one structure. The value is 1/G − (1/G₁ + 1/G₂)/2, where G₁ and G₂ are the ballistic conductances of the two leads alone. A join with foreign atoms is in the lowest form that was found with the conductors' faces free to rearrange, and not as a process would leave it. Leads of one conductor are aligned or twinned, so their clean join has no ordinary grain boundary and little or no resistance, whereas two conductors' has its own. Its values can differ twofold between nearly tied forms, or between repeats. This method missed its lab check. On sharp joins of 27 pairs of elemental metals, the main method differed from the resistances measured in cold, mostly sputtered multilayers by a factor of 1.8 on average, with 16 too high, and several off by over threefold. A magnet counted by a quarter of the sum of its two spins' resistances. Without the 4 pairs that mix most in those samples the mean factor was 1.6. Where two pairs' measurements differ by over 75%, it ordered them rightly 83% of the time. Through a layer of h-BN it was many orders of magnitude under the one measurement, whose transferred sheet may not have been in clean contact. We found no usable measurement for a conducting liner, a residue or a compound's join."], "members": [{"member": "about 3 Cl atoms per nm²", "note": "It has 3.5 per nm². From the bottom up, the repeat's layers of atoms around the Cl are 9 Ir / 5 Ir + 2 Cl / 9 Ir, with 2.2 and 2.2 Å between their mean heights. The plane there that the fewest bonds between the leads' atoms cross has 55% as many as in the lower crystal, counting a bond as fading from 2.8 to 3.13 Å. Other forms, in r²SCAN: 0.62 (0.01 J/m² higher) and 0.659 (0.08 J/m² higher).", "r²SCAN": 0.615, "PBEsol": 0.603, "LAK": 0.644, "PBEsol+SOC": 0.652}, {"member": "about 7.5 Cl atoms per nm²", "note": "It has 6.9 per nm². From the bottom up, the repeat's layers of atoms around the Cl are 9 Ir / 9 Ir / 1 Cl / 3 Cl + 3 Ir / 9 Ir, with 2.2, 1.8, 0.6 and 2.3 Å between their mean heights. The plane there that the fewest bonds between the leads' atoms cross has 29% as many as in the lower crystal, counting a bond as fading from 2.8 to 3.13 Å. Other forms, in r²SCAN: 0.935 (0.02 J/m² higher) and 0.824 (0.04 J/m² higher).", "r²SCAN": 0.951, "PBEsol": 0.86, "LAK": 1.06, "PBEsol+SOC": 0.897}, {"member": "about 12 Cl atoms per nm²", "note": "It has 12.1 per nm². From the bottom up, the repeat's layers of atoms around the Cl are 9 Ir / 9 Ir / 4 Cl / 3 Cl / 9 Ir / 9 Ir, with 2.2, 2.1, 3.2, 1.9 and 2.2 Å between their mean heights. One plane there is crossed by no bond of under 3.13 Å between the leads' atoms. In r²SCAN, PBEsol, LAK and PBEsol+SOC: under 1% of the channels pass, so this is tunnelling, for which the method gives only trends and orders of magnitude. Other forms, in r²SCAN: 73.5 (0.01 J/m² higher) and 167 (0.01 J/m² higher).", "r²SCAN": 103.0, "PBEsol": 73.5, "LAK": 115.0, "PBEsol+SOC": 72.7}], "agreement": {"margin": 0.02, "all methods": {"on_each_member's_sign": {"agree": 3, "disagree": 0}, "on_each_pair's_order": {"agree": 3, "disagree": 0}}, "PBEsol against r²SCAN": {"on_each_member's_sign": {"agree": 3, "disagree": 0}, "on_each_pair's_order": {"agree": 3, "disagree": 0}, "mean_difference": -9.87, "mean_absolute_difference_as_percent_of_the_mean_size": 28.3, "mean_absolute_difference_in_changes_between_members_as_percent_of_their_mean_size": 28.8}, "LAK against r²SCAN": {"on_each_member's_sign": {"agree": 3, "disagree": 0}, "on_each_pair's_order": {"agree": 3, "disagree": 0}, "mean_difference": 4.05, "mean_absolute_difference_as_percent_of_the_mean_size": 11.6, "mean_absolute_difference_in_changes_between_members_as_percent_of_their_mean_size": 11.7}, "PBEsol+SOC against r²SCAN": {"on_each_member's_sign": {"agree": 3, "disagree": 0}, "on_each_pair's_order": {"agree": 3, "disagree": 0}, "mean_difference": -10.1, "mean_absolute_difference_as_percent_of_the_mean_size": 29.1, "mean_absolute_difference_in_changes_between_members_as_percent_of_their_mean_size": 29.6}}}, {"quantity": "the least work of separation that was found, with the foreign atoms free to take either face, in J/m²", "methods_and_checks": ["Plane-wave DFT, at 0 K, with the other methods as single points. A join with foreign atoms is in the lowest form that was found with the conductors' faces free to rearrange, and not as a process would leave it. Leads of one conductor are aligned or twinned, so their clean join has no ordinary grain boundary and little or no resistance, whereas two conductors' has its own. Its values can differ twofold between nearly tied forms, or between repeats. The work of separation is the least that was found for a cut at the join, with the foreign atoms free to take any place on either face, so a fast crack may need more. The leads' atoms only relax after each such move, though that can rebuild a face. None comes from or goes to the bulk on parting, so the faces keep any vacancies of the join. Works of adhesion missed our lab check, on 12 similar pairs, nearly all with Cu. Clean cells at 0 K differed from the measurements, most of which were made hot, by 99% of their size on average (10 too high)."], "members": [{"member": "about 3 Cl atoms per nm²", "note": "It has 3.5 per nm². From the bottom up, the repeat's layers of atoms around the Cl are 9 Ir / 5 Ir + 2 Cl / 9 Ir, with 2.2 and 2.2 Å between their mean heights. The plane there that the fewest bonds between the leads' atoms cross has 55% as many as in the lower crystal, counting a bond as fading from 2.8 to 3.13 Å.", "r²SCAN": 2.81, "PBEsol": 3.12, "RPBE": 1.98}, {"member": "about 7.5 Cl atoms per nm²", "note": "It has 6.9 per nm². From the bottom up, the repeat's layers of atoms around the Cl are 9 Ir / 9 Ir / 1 Cl / 3 Cl + 3 Ir / 9 Ir, with 2.2, 1.8, 0.6 and 2.3 Å between their mean heights. The plane there that the fewest bonds between the leads' atoms cross has 29% as many as in the lower crystal, counting a bond as fading from 2.8 to 3.13 Å.", "r²SCAN": 1.52, "PBEsol": 1.82, "RPBE": 0.63}, {"member": "about 12 Cl atoms per nm²", "note": "It has 12.1 per nm². From the bottom up, the repeat's layers of atoms around the Cl are 9 Ir / 9 Ir / 4 Cl / 3 Cl / 9 Ir / 9 Ir, with 2.2, 2.1, 3.2, 1.9 and 2.2 Å between their mean heights. One plane there is crossed by no bond of under 3.13 Å between the leads' atoms. A small or negative work, as in r²SCAN, PBEsol and RPBE, is unsure, since these methods have no long-range dispersion and only r²SCAN relaxed the gap.", "r²SCAN": 0.05, "PBEsol": 0.03, "RPBE": 0.0}], "agreement": {"margin": 0.05, "all methods": {"on_each_member's_sign": {"agree": 2, "disagree": 0, "too_close_to_tell": 1}, "on_each_pair's_order": {"agree": 3, "disagree": 0}}, "PBEsol against r²SCAN": {"on_each_member's_sign": {"agree": 2, "disagree": 0, "too_close_to_tell": 1}, "on_each_pair's_order": {"agree": 3, "disagree": 0}, "mean_difference": 0.197, "mean_absolute_difference_as_percent_of_the_mean_size": 14.4, "mean_absolute_difference_in_changes_between_members_as_percent_of_their_mean_size": 12.0}, "RPBE against r²SCAN": {"on_each_member's_sign": {"agree": 2, "disagree": 0, "too_close_to_tell": 1}, "on_each_pair's_order": {"agree": 3, "disagree": 0}, "mean_difference": -0.59, "mean_absolute_difference_as_percent_of_the_mean_size": 40.4, "mean_absolute_difference_in_changes_between_members_as_percent_of_their_mean_size": 30.4}}}]}